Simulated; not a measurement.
{"fragment": "NH2", "formula": "H2N", "covered_by": "(EtCp)*, 3 in the cell, or 1.9 a nm²", "abbreviations": {"EtCp": "ethylcyclopentadienyl, C7H9"}, "face": "Ru(0001)", "about": "Part of a network of reactions for the thermal atomic layer deposition of Ru on itself. The slab was cut from the crystal at rev-vdW-DF2's lattice (a = 2.711, c = 4.276 Å), and is 6.4 Å thick, with its lowest 50% of atoms held. In rev-vdW-DF2's tests of this slab with Cl, CO and an adatom, a finer k-mesh than the energies' moved an energy of adsorption by up to 0.01 eV (0.5%), a wider cell (where the site was the same) by 0.01 eV (0.6%), and more held layers by 0.07 eV (3.3%), where the percentages are of those energies' mean size.", "method": "Plane-wave PAW DFT in our DFT code. rev-vdW-DF2 made the structures and vibrations, from starts that learned potentials proposed, and r²SCAN+rVV10, optB88-vdW and RPBE are single points on those structures. optB88-vdW is close kin to rev-vdW-DF2, so their agreement shows little. RPBE has no dispersion, so it binds large fragments too weakly, to the slab and to each other. A star marks what is adsorbed. Energies are electronic, with no zero-point energy unless they say so. PET-MAD ran with D3 dispersion. The slab is Ru100, with its lowest 50 atoms held, in a cell of 1.59 nm² by 25 Å, with a dipole correction. Its k-mesh is 2×2 shifted for structures and 3×3 shifted for energies, which are extrapolated from a Gaussian smearing of 0.2 eV. Each energy had a search for lower electronic states. rev-vdW-DF2's also tested for a magnet, and the other methods have spin only where it found one. In a bond or a structure the slab's atoms are marked (s) and the layer's (l), and z is from the slab's highest atom under the layer alone. Atoms count as bonded within 1.22 times the sum of their covalent radii plus 0.1 Å, and hollows of different stacking aren't told apart. Wavenumbers are with the slab held still, so by the reduced mass the stretch of a bond to one of its atoms is too low, by up to about half where that atom is much the lighter. The layer is held still too, so the stretch of a heavy atom's bond to one of its light atoms can be several times too low. The layer's copies are spectators, and whatever the equation names is added to them. Every structure has that same count, which stay whole on the slab but are arranged anew, and its energy is taken against the layer alone, as its own search arranged it, which needn't be the lowest way. What is added can squeeze the spectators into the rest of a small cell, which can cost more than on a wide face at this coverage. Only a metal atom that is added, bare or in a complex, may bond to spectators, and not if one of its ligands is their like. Any other bond to one counts as another species, and so as another step. Whether such a layer would form, or last at a process's temperature, isn't tested here.", "the_layer_alone_in_rev-vdW-DF2": {"copies_by_their_bonds": {"C to 1 Ru (×4); C to 2 Ru": 2, "C to 1 Ru (×5)": 1}}, "known_errors": ["Against 9 binding energies of H, O and small molecules on Ru, Rh and Ir, derived from measurements, the mean absolute error was 0.33 eV (29% of the mean size) in rev-vdW-DF2, 0.49 (43%) in r²SCAN+rVV10, 0.33 (29%) in optB88-vdW and 0.29 (25%) in RPBE. In rev-vdW-DF2, all of them were too strong. RPBE's error is mostly that of NH₃ and two alkanes, which it binds too weakly or not at all. In rev-vdW-DF2, 7 differences between them of over 0.2 eV (0.61 on average) were 25% off, and 100% had the right sign. So rev-vdW-DF2 missed our pass mark (0.2 eV and 25%, with differences under 50% off and 85% right in sign). Trends between faces are barely tested. No measured case had a halogen, a precursor or a large ligand, or was on Mo or a compound.", "That check is of clean faces. Among spectators only two values were checked, water's binding among O on Ru and CO's barrier to burning among O on Rh (with 0.44 of a layer, against the measured 0.5), and the mean absolute error was 0.18 eV (20% of the mean size) in rev-vdW-DF2, 0.33 (37%) in r²SCAN+rVV10, 0.18 (21%) in optB88-vdW and 0.27 (30%) in RPBE. These are too few for a pass.", "A lower arrangement may exist. A fragment that is no step's reactant has seldom had such a start.", "Of 161 random states and tops on covered faces, a search twice as long from another seed found one lower by over 0.1 eV for 29 (18%), by 1.12 eV at most, and only a higher one for 25. It found one for 1 of the 2 that had none.", "In 14 random cases with no spin in the narrower cells, VASP's r²SCAN+rVV10 gave the saddles' heights over their two ends within 0.008 eV of this program's on average (1.0% of their mean size), and 0.04 eV at worst."], "search": "The learned potential PET-MAD relaxed 56 starts, and then 32 changes to the lowest. Some were set aside, as a spectator broke up (2 starts). Another learned potential relaxed the lowest again. DFT relaxed 4 of the proposed structures.", "reaction": "NH3(g) → NH2* + 0.5 H2(g)", "its_energy_eV": {"covered": {"rev-vdW-DF2": -0.52, "r²SCAN+rVV10": -0.57, "optB88-vdW": -0.53, "RPBE": 0.11, "range": "0.68 eV, 157% of their mean size (0.05 eV without RPBE)", "signs": "differ, but only by RPBE's"}, "clean": {"rev-vdW-DF2": -0.75, "r²SCAN+rVV10": -0.81, "optB88-vdW": -0.73, "RPBE": -0.18}}, "rise_from_the_clean_face_eV": {"rev-vdW-DF2": 0.23, "r²SCAN+rVV10": 0.24, "optB88-vdW": 0.21, "RPBE": 0.29, "range": "0.08 eV, 33% of their mean size (0.03 eV without RPBE)", "signs": "agree"}, "in_rev-vdW-DF2": {"bonded": "N to 2 Ru", "bonded_on_the_clean_face": "N to 2 Ru", "bonds_to_the_slab_Å": {"N1–Ru(s)": [2.1, 2.14]}, "own_bonds_Å": {"N1–H2": 1.02, "N1–H3": 1.02}, "bader_charge_e": -0.37, "bader_charges_e": {"N1": -1.06, "H2": 0.35, "H3": 0.34}, "work_function_eV": {"the_layer_alone": 3.76, "with_it": 3.63}, "wavenumbers_cm-1": "171 300 471 622 631 682 1484 3319 3413", "to_the_nearest_spectators_Å": ["H2–H(l) 2.06", "H3–H(l) 3.29", "N1–H(l) 3.39"], "structure_Å": "N1 0.00 0.00 1.59; H2 0.73 0.38 2.20; H3 -0.72 -0.43 2.18; Ru(s) -0.68 1.18 -0.06; Ru(s) 0.64 -1.08 -0.09; H(l) 0.15 2.23 2.92; H(l) -3.93 0.23 2.41; H(l) 1.81 -2.72 2.48"}, "notes": ["Some of the clean face's values are from a cell of another width."], "run_times": ["a search for a fragment's layers with the learned potential PET-MAD (244 atoms): 4,527 s on 16 vCPUs (AMD EPYC).", "anneals by molecular dynamics, and relaxations with a learned potential, and not DFT (148 atoms): 138 s on one shared H100.", "relaxations with a learned potential, and not DFT, 2 runs (148 to 151 atoms): 2 s each on one shared H100.", "rev-vdW-DF2 relaxation of a slab in our DFT code, 8 runs (148 to 151 atoms): 315 to 1,040 s each on 16 vCPUs (AMD EPYC).", "rev-vdW-DF2 single point on a slab in our DFT code, with a search for lower electronic states, 4 runs (148 to 151 atoms): 71 to 1,575 s each on 16 vCPUs (AMD EPYC, Intel Xeon).", "a search for a fragment's poses with the learned potential PET-MAD (103 atoms): 117 s on 16 vCPUs (Intel Xeon).", "a search for a fragment's poses among spectators with the learned potential PET-MAD (151 atoms): 636 s on 16 vCPUs (Intel Xeon).", "r²SCAN+rVV10 single point on a slab in our DFT code, with a search for lower electronic states, 2 runs (148 to 151 atoms): 371 to 745 s each on 16 vCPUs (AMD EPYC, Intel Xeon).", "optB88-vdW single point on a slab in our DFT code, with a search for lower electronic states, 2 runs (148 to 151 atoms): 160 to 384 s each on 16 vCPUs (AMD EPYC, Intel Xeon).", "RPBE single point on a slab in our DFT code, with a search for lower electronic states, 2 runs (148 to 151 atoms): 97 to 238 s each on 16 vCPUs (AMD EPYC, Intel Xeon).", "rev-vdW-DF2 force constants of an adsorbate by finite differences in our DFT code (151 atoms): 761 s on 16 vCPUs (AMD EPYC)."]}